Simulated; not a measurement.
{"formula": "CHF2KO4S2", "space_group": "P2_1/c", "property": "band gap", "method": {"name": "HSE06, without phonons or spin–orbit coupling, but for the values that name the coupling", "program": "dft"}, "notes": ["Coordinates of k are in the reciprocal axes of the conventional cell."], "caution": "The crystal's structure or ground state is in some doubt; see the notes after the results.", "values": {"band_gap_eV": 6.69, "gap_type": "indirect, but nearly direct", "valence_top_at": "zone-boundary point k = (0.5, 0, 0)", "conduction_bottom_at": "Γ", "least_direct_gap_eV": 6.71, "least_direct_gap_at": "Γ", "band_gap_with_spin_orbit_eV": 6.69}, "structure": {"cell": {"a": 5.441, "b": 14.097, "c": 7.778, "beta": 95.03}, "sites": [["K", "4e", 0.2361, 0.2037, 0.356], ["H", "4e", 0.4331, 0.0989, 0.7619], ["C", "4e", 0.377, 0.6204, 0.7079], ["S", "4e", 0.1921, 0.5992, 0.8607], ["S", "4e", 0.2866, 0.6292, 0.4994], ["O", "4e", 0.0539, 0.1355, 0.6747], ["O", "4e", 0.0467, 0.6705, 0.4631], ["O", "4e", 0.3188, 0.6145, 0.028], ["O", "4e", 0.4901, 0.664, 0.4119], ["F", "4e", 0.1467, 0.0143, 0.3587], ["F", "4e", 0.2476, 0.5238, 0.4264]], "relaxed_in": "r²SCAN+rVV10", "starting_structure": "a measured one from the Crystallography Open Database"}, "ground_state": {"method": "r²SCAN+rVV10", "program": "dft", "energy_above_hull_meV_per_atom": 287, "band_gap_eV": 5.66, "magnetic_order": "none"}, "notes_on_the_results": {"notes": ["Spin–orbit coupling doesn't change the gap in r²SCAN on this structure, and so is taken not to change HSE06's.", "The remaining notes are on the crystal's structure and ground state.", "Its volume ends 6% smaller than in the measured structure from which it began."], "on_the_method": {"known_error": "In our tests on 19 crystals other than halides to which it gave over 6 eV, HSE06 missed the measured gap, mostly an edge of absorption, by 0.65 eV on average, and was usually too narrow."}}, "run_times": {"this_property": ["HSE06 single point with band energies (44 atoms, 12 k-points, bands at 7 k-points): 43 s on 16 vCPUs (AMD EPYC).", "r²SCAN single point, 2 runs (44 atoms): 10 s (24 k-points) and 20 s (72 k-points) on 16 vCPUs (AMD EPYC).", "r²SCAN single point with band energies, 2 runs (44 atoms, 24 k-points): 14 s (bands at 24 k-points) and 26 s (bands at 55 k-points) on 16 vCPUs (AMD EPYC).", "r²SCAN+SOC single point with band energies (44 atoms, 24 k-points, with a search for the band edges over many further k-points): 32 s on 16 vCPUs (AMD EPYC).", "Together these used 39 vCPU-minutes.", "Of these, the runs added for a study of the band edges with spin–orbit coupling (methods run: r²SCAN, r²SCAN+SOC) used 27 vCPU-minutes.", "A calculation may also rest on runs that weren't added for it."]}}